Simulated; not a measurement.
{"series": "Al0.75Sc0.25N with 2 X on cation sites and 2 Si on cation sites, in a cell of 48 formula units, stress-free", "what_changes": "the element X", "about": "These values are gathered from the members' own records, and the series may have further members that aren't given here. A pair of members is compared in the methods that have both. The methods disagree on it if two put it in opposite orders, each by more than any stated margin, and it's otherwise too close to tell if one is within that margin. Signs are counted likewise. A percentage is null where the mean size is within the margin. Agreement between methods doesn't show that they're right.", "quantities": [{"quantity": "the rock salt phase's energy over the wurtzite phase's, in meV per formula unit", "methods_and_checks": ["DFT, from structures that the learned potential PET-MAD proposed. Each semilocal functional has its own relaxations, and any other method is a single point on those of r²SCAN+rVV10. Rock salt's cations are always quasi-random. The nearest checks against measurements follow, for r²SCAN+rVV10. The dopant's share past which rock salt is lower than wurtzite, against where it first appears in films: 33% off on 4 values (mark 25%). This missed our marks. It's 49% against 35 to 40% in AlScN, 37% against 58% in ZnMgO, and 19% against 30% in AlCrN."], "members": [{"member": "Mg", "r²SCAN+rVV10": 172.0, "r²SCAN": 216.7, "PBEsol": 87.9, "LDA": 65.7, "HSE06": 176.4}, {"member": "Ca", "r²SCAN+rVV10": 201.8, "r²SCAN": 246.7, "PBEsol": 115.7, "LDA": 94.0, "HSE06": 208.9}, {"member": "Zn", "r²SCAN+rVV10": 202.2, "r²SCAN": 247.4, "PBEsol": 118.2, "LDA": 98.0, "HSE06": 207.2}], "agreement": {"margin": 2.0, "all methods": {"on_each_member's_sign": {"agree": 3, "disagree": 0}, "on_each_pair's_order": {"agree": 2, "disagree": 0, "too_close_to_tell": 1}}, "r²SCAN against r²SCAN+rVV10": {"on_each_member's_sign": {"agree": 3, "disagree": 0}, "on_each_pair's_order": {"agree": 2, "disagree": 0, "too_close_to_tell": 1}, "mean_difference": 44.9, "mean_absolute_difference_as_percent_of_the_mean_size": 23.4, "mean_absolute_difference_in_changes_between_members_as_percent_of_their_mean_size": 1.7}, "PBEsol against r²SCAN+rVV10": {"on_each_member's_sign": {"agree": 3, "disagree": 0}, "on_each_pair's_order": {"agree": 2, "disagree": 0, "too_close_to_tell": 1}, "mean_difference": -84.7, "mean_absolute_difference_as_percent_of_the_mean_size": 44.1, "mean_absolute_difference_in_changes_between_members_as_percent_of_their_mean_size": 7.0}, "LDA against r²SCAN+rVV10": {"on_each_member's_sign": {"agree": 3, "disagree": 0}, "on_each_pair's_order": {"agree": 2, "disagree": 0, "too_close_to_tell": 1}, "mean_difference": -106.0, "mean_absolute_difference_as_percent_of_the_mean_size": 55.3, "mean_absolute_difference_in_changes_between_members_as_percent_of_their_mean_size": 11.9}, "HSE06 against r²SCAN+rVV10": {"on_each_member's_sign": {"agree": 3, "disagree": 0}, "on_each_pair's_order": {"agree": 2, "disagree": 0, "too_close_to_tell": 1}, "mean_difference": 5.5, "mean_absolute_difference_as_percent_of_the_mean_size": 2.9, "mean_absolute_difference_in_changes_between_members_as_percent_of_their_mean_size": 8.9}}}, {"quantity": "the wurtzite phase's gap, in eV", "methods_and_checks": ["DFT, from structures that the learned potential PET-MAD proposed. Each semilocal functional has its own relaxations, and any other method is a single point on those of r²SCAN+rVV10. The gap counts a defect's level. The nearest checks against measurements follow. The HSE06 gap, against AlScN, AlBN, AlYN and ZnMgO films: 12% off on 13 values (mark 10%); the changes are 39% off; 7 of 8 go the right way. This missed our marks."], "members": [{"member": "Mg", "r²SCAN+rVV10": 3.53, "r²SCAN": 3.55, "PBEsol": 3.08, "LDA": 3.07, "HSE06": 4.42}, {"member": "Ca", "r²SCAN+rVV10": 3.31, "r²SCAN": 3.33, "PBEsol": 2.89, "LDA": 2.87, "HSE06": 4.22}, {"member": "Zn", "r²SCAN+rVV10": 3.31, "r²SCAN": 3.34, "PBEsol": 2.89, "LDA": 2.87, "HSE06": 4.23}], "agreement": {"margin": 0.03, "all methods": {"on_each_member's_sign": {"agree": 3, "disagree": 0}, "on_each_pair's_order": {"agree": 2, "disagree": 0, "too_close_to_tell": 1}}, "r²SCAN against r²SCAN+rVV10": {"on_each_member's_sign": {"agree": 3, "disagree": 0}, "on_each_pair's_order": {"agree": 2, "disagree": 0, "too_close_to_tell": 1}, "mean_difference": 0.0233, "mean_absolute_difference_as_percent_of_the_mean_size": 0.7, "mean_absolute_difference_in_changes_between_members_as_percent_of_their_mean_size": 4.5}, "PBEsol against r²SCAN+rVV10": {"on_each_member's_sign": {"agree": 3, "disagree": 0}, "on_each_pair's_order": {"agree": 2, "disagree": 0, "too_close_to_tell": 1}, "mean_difference": -0.43, "mean_absolute_difference_as_percent_of_the_mean_size": 12.7, "mean_absolute_difference_in_changes_between_members_as_percent_of_their_mean_size": 13.6}, "LDA against r²SCAN+rVV10": {"on_each_member's_sign": {"agree": 3, "disagree": 0}, "on_each_pair's_order": {"agree": 2, "disagree": 0, "too_close_to_tell": 1}, "mean_difference": -0.447, "mean_absolute_difference_as_percent_of_the_mean_size": 13.2, "mean_absolute_difference_in_changes_between_members_as_percent_of_their_mean_size": 9.1}, "HSE06 against r²SCAN+rVV10": {"on_each_member's_sign": {"agree": 3, "disagree": 0}, "on_each_pair's_order": {"agree": 2, "disagree": 0, "too_close_to_tell": 1}, "mean_difference": 0.907, "mean_absolute_difference_as_percent_of_the_mean_size": 26.8, "mean_absolute_difference_in_changes_between_members_as_percent_of_their_mean_size": 13.6}}}, {"quantity": "the barrier to uniform reversal by the layered hexagonal structure, in meV per formula unit", "methods_and_checks": ["DFT, from structures that the learned potential PET-MAD proposed. Each semilocal functional has its own relaxations, and any other method is a single point on those of r²SCAN+rVV10. A barrier is its top over the starting state, so it leaves out the larger climb from any lower structure on the way. Barriers have no measured values. The nearest checks against measurements follow, for r²SCAN+rVV10. The steepest slope of a uniform reversal's energy against its polarisation, in stress-free cells, against alloy films' coercive fields: 4.0 times as large on 9 values (mark 50%). This missed our marks. In clamped AlScN it's 6 times. Films switch by nuclei and moving walls. That slope's relative changes, against those of coercive fields: the changes are 39% off; 12 of 14 go the right way. This met our marks."], "members": [{"member": "Mg", "r²SCAN+rVV10": 122.7, "r²SCAN": 132.1, "PBEsol": 90.2, "LDA": 84.2, "HSE06": 121.1}, {"member": "Ca", "r²SCAN+rVV10": 137.8, "r²SCAN": 147.4, "PBEsol": 102.7, "LDA": 96.6, "HSE06": 136.4}, {"member": "Zn", "r²SCAN+rVV10": 133.0, "r²SCAN": 142.9, "PBEsol": 98.6, "LDA": 92.7, "HSE06": 131.5}], "agreement": {"margin": 2.0, "all methods": {"on_each_member's_sign": {"agree": 3, "disagree": 0}, "on_each_pair's_order": {"agree": 3, "disagree": 0}}, "r²SCAN against r²SCAN+rVV10": {"on_each_member's_sign": {"agree": 3, "disagree": 0}, "on_each_pair's_order": {"agree": 3, "disagree": 0}, "mean_difference": 9.63, "mean_absolute_difference_as_percent_of_the_mean_size": 7.3, "mean_absolute_difference_in_changes_between_members_as_percent_of_their_mean_size": 3.3}, "PBEsol against r²SCAN+rVV10": {"on_each_member's_sign": {"agree": 3, "disagree": 0}, "on_each_pair's_order": {"agree": 3, "disagree": 0}, "mean_difference": -34.0, "mean_absolute_difference_as_percent_of_the_mean_size": 25.9, "mean_absolute_difference_in_changes_between_members_as_percent_of_their_mean_size": 17.2}, "LDA against r²SCAN+rVV10": {"on_each_member's_sign": {"agree": 3, "disagree": 0}, "on_each_pair's_order": {"agree": 3, "disagree": 0}, "mean_difference": -40.0, "mean_absolute_difference_as_percent_of_the_mean_size": 30.5, "mean_absolute_difference_in_changes_between_members_as_percent_of_their_mean_size": 17.9}, "HSE06 against r²SCAN+rVV10": {"on_each_member's_sign": {"agree": 3, "disagree": 0}, "on_each_pair's_order": {"agree": 3, "disagree": 0}, "mean_difference": -1.5, "mean_absolute_difference_as_percent_of_the_mean_size": 1.1, "mean_absolute_difference_in_changes_between_members_as_percent_of_their_mean_size": 1.3}}}, {"quantity": "the barrier on the lowest free path found, in meV per formula unit", "methods_and_checks": ["DFT, from structures that the learned potential PET-MAD proposed. Each semilocal functional has its own relaxations, and any other method is a single point on those of r²SCAN+rVV10. A barrier is its top over the starting state, so it leaves out the larger climb from any lower structure on the way. On a free path the rows of atoms needn't reverse in step, so its barrier depends on the cell's size. The main method is r²SCAN+rVV10. The other methods have only the saddle that is highest in the main one. Barriers have no measured values. The nearest checks against measurements follow, for r²SCAN+rVV10. The steepest slope of a uniform reversal's energy against its polarisation, in stress-free cells, against alloy films' coercive fields: 4.0 times as large on 9 values (mark 50%). This missed our marks. In clamped AlScN it's 6 times. Films switch by nuclei and moving walls. That slope's relative changes, against those of coercive fields: the changes are 39% off; 12 of 14 go the right way. This met our marks."], "members": [{"member": "Mg", "r²SCAN+rVV10": 77.1, "r²SCAN": 75.2, "PBEsol": 71.7, "LDA": 73.5, "HSE06": 73.9}, {"member": "Ca", "r²SCAN+rVV10": 75.7, "r²SCAN": 73.1, "PBEsol": 71.5, "LDA": 74.1, "HSE06": 72.9}, {"member": "Zn", "r²SCAN+rVV10": 77.2, "r²SCAN": 75.2, "PBEsol": 71.9, "LDA": 73.7, "HSE06": 74.0}], "agreement": {"margin": 2.0, "all methods": {"on_each_member's_sign": {"agree": 3, "disagree": 0}, "on_each_pair's_order": {"agree": 0, "disagree": 0, "too_close_to_tell": 3}}, "r²SCAN against r²SCAN+rVV10": {"on_each_member's_sign": {"agree": 3, "disagree": 0}, "on_each_pair's_order": {"agree": 0, "disagree": 0, "too_close_to_tell": 3}, "mean_difference": -2.17, "mean_absolute_difference_as_percent_of_the_mean_size": 2.8, "mean_absolute_difference_in_changes_between_members_as_percent_of_their_mean_size": null}, "PBEsol against r²SCAN+rVV10": {"on_each_member's_sign": {"agree": 3, "disagree": 0}, "on_each_pair's_order": {"agree": 0, "disagree": 0, "too_close_to_tell": 3}, "mean_difference": -4.97, "mean_absolute_difference_as_percent_of_the_mean_size": 6.5, "mean_absolute_difference_in_changes_between_members_as_percent_of_their_mean_size": null}, "LDA against r²SCAN+rVV10": {"on_each_member's_sign": {"agree": 3, "disagree": 0}, "on_each_pair's_order": {"agree": 0, "disagree": 0, "too_close_to_tell": 3}, "mean_difference": -2.9, "mean_absolute_difference_as_percent_of_the_mean_size": 3.8, "mean_absolute_difference_in_changes_between_members_as_percent_of_their_mean_size": null}, "HSE06 against r²SCAN+rVV10": {"on_each_member's_sign": {"agree": 3, "disagree": 0}, "on_each_pair's_order": {"agree": 0, "disagree": 0, "too_close_to_tell": 3}, "mean_difference": -3.07, "mean_absolute_difference_as_percent_of_the_mean_size": 4.0, "mean_absolute_difference_in_changes_between_members_as_percent_of_their_mean_size": null}}}, {"quantity": "the polarisation that reverses by the layered hexagonal structure, in μC/cm²", "methods_and_checks": ["DFT, from structures that the learned potential PET-MAD proposed. Each semilocal functional has its own relaxations, and any other method is a single point on those of r²SCAN+rVV10. The nearest checks against measurements follow, for r²SCAN+rVV10. The polarisation, against the remanent one of AlScN, AlBN, AlYN, AlGdN, GaScN and ZnMgO films: 7% off on 15 values (mark 10%); the changes are 37% off; 6 of 6 go the right way. This met our marks."], "members": [{"member": "Mg", "r²SCAN+rVV10": 116.3, "r²SCAN": 116.7, "PBEsol": 115.0, "LDA": 116.0}, {"member": "Ca", "r²SCAN+rVV10": 115.0, "r²SCAN": 115.4, "PBEsol": 113.8, "LDA": 114.7}, {"member": "Zn", "r²SCAN+rVV10": 117.5, "r²SCAN": 117.8, "PBEsol": 116.3, "LDA": 117.4}], "agreement": {"margin": 0.3, "all methods": {"on_each_member's_sign": {"agree": 3, "disagree": 0}, "on_each_pair's_order": {"agree": 3, "disagree": 0}}, "r²SCAN against r²SCAN+rVV10": {"on_each_member's_sign": {"agree": 3, "disagree": 0}, "on_each_pair's_order": {"agree": 3, "disagree": 0}, "mean_difference": 0.367, "mean_absolute_difference_as_percent_of_the_mean_size": 0.3, "mean_absolute_difference_in_changes_between_members_as_percent_of_their_mean_size": 4.0}, "PBEsol against r²SCAN+rVV10": {"on_each_member's_sign": {"agree": 3, "disagree": 0}, "on_each_pair's_order": {"agree": 3, "disagree": 0}, "mean_difference": -1.23, "mean_absolute_difference_as_percent_of_the_mean_size": 1.1, "mean_absolute_difference_in_changes_between_members_as_percent_of_their_mean_size": 4.0}, "LDA against r²SCAN+rVV10": {"on_each_member's_sign": {"agree": 3, "disagree": 0}, "on_each_pair's_order": {"agree": 3, "disagree": 0}, "mean_difference": -0.233, "mean_absolute_difference_as_percent_of_the_mean_size": 0.2, "mean_absolute_difference_in_changes_between_members_as_percent_of_their_mean_size": 8.0}}}]}